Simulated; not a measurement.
{"formula": "BaAg4Ga2", "space_group": "Cmmm", "property": "relaxed structure and formation energy", "method": {"name": "r²SCAN", "program": "dft", "known_error": "On alloys and other crystals with few anions or none in our tests, it missed measured formation enthalpies by 0.05 eV per atom and volumes by 1.5% on average. Its competing phases and elements may have used any of our builds. Put on one zero, their energies agreed within 0.13 meV per atom in nine of ten, but about one magnetic run in fifty ended in another state."}, "notes": ["A learned potential took the relaxation's first steps, and DFT finished it. No distortion of lower symmetry was looked for, except any that an order of spins or orbitals brings, so the crystal may be unstable against one.", "The hull is built from a list of measured and predicted phases of these elements, in the same method. Most of those were relaxed by a learned potential and then loosely by DFT, which in a few left the potential's cell as it was.", "In our tests the cohesive energies of 22 transition metals missed by 0.4 eV per atom on average, and a compound carries its elements' errors in proportion.", "The states at the Fermi level are averaged over about 0.1 eV.", "A label such as Ag1 counts that element's sites, in the structure's order.", "The formation energy is relative to bcc Ba, fcc Ag and α-Ga.", "Our list of phases has no other structure of this formula, so none was compared."], "structure": {"cell": {"a": 4.707, "b": 13.682, "c": 4.726}, "sites": [["Ba", "2a", 0, 0, 0], ["Ag", "4i", 0, 0.3105, 0], ["Ag", "4j", 0, 0.1907, 0.5], ["Ga", "4j", 0, 0.4021, 0.5]], "relaxed_in": "r²SCAN", "before_relaxation": {"source": "a calculated one from the Alexandria database", "space_group": "Cmmm", "cell": {"a": 4.748, "b": 13.895, "c": 4.748}, "sites": [["Ba", "2a", 0, 0, 0], ["Ag", "4i", 0, 0.3111, 0], ["Ag", "4j", 0, 0.1893, 0.5], ["Ga", "4j", 0, 0.4023, 0.5]]}}, "values": {"formation_energy_eV_per_atom": -0.23, "energy_above_hull_meV_per_atom": 25, "cohesive_energy_eV_per_atom": 2.97, "band_gap_eV": 0.0, "states_at_fermi_level_per_eV_per_atom": 0.37, "unenhanced_sommerfeld_coefficient_mJ_per_K2_per_mol_of_atoms": 0.86, "density_g_per_cm3": 7.73, "volume_Å3_per_atom": 21.74, "magnetic_order": "none", "dimensions_of_bonding": 3, "is_polar": false, "nearest_neighbours_Å": {"Ag–Ga": 2.67, "Ba–Ag": 3.5}, "neighbours": {"Ba": "8 Ag (4 at 3.50 and 4 at 3.52 Å) and 8 Ga at 3.59 Å", "Ag1": "2 Ga at 2.68 Å, 8 Ag (4 at 2.88 and 4 at 3.34 Å) and 2 Ba at 3.50 Å", "Ag2": "3 Ga (2 at 2.67 and 1 at 2.89 Å), 8 Ag (2 at 2.86, 2 at 2.88 and 4 at 3.34 Å) and 2 Ba at 3.52 Å", "Ga": "5 Ag (2 at 2.67, 2 at 2.68 and 1 at 2.89 Å), 1 Ga at 2.68 Å and 4 Ba at 3.59 Å"}, "lowest_mixture_of_other_formulas": [{"formula": "BaAgGa3", "space_group": "Cmcm", "share_of_atoms": 0.476, "formation_energy_eV_per_atom": -0.433, "structure_is_by_analogy": true}, {"formula": "BaAg13", "space_group": "Fm-3c", "share_of_atoms": 0.417, "formation_energy_eV_per_atom": -0.075, "structure_is_by_analogy": true}, {"formula": "BaAg5", "space_group": "P6/mmm", "share_of_atoms": 0.107, "formation_energy_eV_per_atom": -0.164, "structure_is_from": "the Materials Project"}], "energy_above_that_mixture_meV_per_atom": 25}, "notes_on_the_results": {"notes": ["The relaxed crystal is itself among the listed phases, one from Alexandria.", "No lower state came from starting with parallel spins."]}, "run_times": {"relaxation_and_ground_state": ["The learned potential PET-MAD, first guess at the structure, which DFT may not use (7 atoms): 11 s on 4 vCPUs (AMD EPYC).", "r²SCAN single point, 5 runs (7 atoms): from 10 s (216 k-points, light settings) to 24 s (576 k-points) on 4 vCPUs (AMD EPYC), summing to 81 s.", "r²SCAN relaxation (7 atoms, 240 k-points, 6 steps): 29 s on 4 vCPUs (AMD EPYC).", "r²SCAN relaxation (7 atoms, 576 k-points, 5 steps): 13 s on 16 vCPUs (AMD EPYC).", "r²SCAN single point with band energies (7 atoms, 288 k-points, bands at 262 k-points): 9 s on 16 vCPUs (AMD EPYC).", "Together these used 14 vCPU-minutes."]}}